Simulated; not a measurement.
{"formula": "K2NpS4", "space_group": "I4/mmm", "property": "effective masses", "method": {"name": "r²SCAN+rVV10 without spin–orbit coupling or phonons, as the bare bands' conductivity masses, averaged over each edge's carriers at 300 K", "program": "The DFT code and BoltzTraP2 26.3.1", "known_error": "We have no test on magnets or on bands as narrow as its electrons', whose masses depend strongly on the functional, and whose real carriers often hop as small polarons."}, "notes": ["A carrier's mass is the harmonic mean over directions.", "The distance to the next band is the least at one k-point, among the states within 0.1 eV of the edge.", "The moments are held in their order, which a real crystal may have lost at 300 K. Another order, even of nearly the same energy, can halve or double a heavy mass.", "Values are capped at 50 mₑ. A heavier mass is only rough, and the interpolation's noise can make it far too light.", "In reality an actinide's 5f bands are much changed by spin–orbit coupling and by correlation, which are left out, so the figures for any edge that is made of them are only a rough guide.", "The remaining notes are on the crystal's structure and ground state.", "A partly filled 5f shell has several states in r²SCAN, and a calculation can end in one that is up to 0.1 eV per atom above the lowest, with another gap and another ranking of the magnetic orders.", "The ground state's moments on neptunium are the spins alone, without the orbital moments that spin–orbit coupling brings. The real moments on neptunium, and their order, may be quite different, or they may vanish.", "r²SCAN puts the filled 5f levels of neptunium too high and the empty ones too low, so the real gap may be much wider than r²SCAN's.", "The ground state's two gaps alone don't show whether spin–orbit coupling has inverted the bands.", "With spin–orbit coupling a gap in r²SCAN+rVV10 is usually too narrow, unless the bands are inverted, so it needn't be nearer the real one than the gap without.", "r²SCAN+rVV10 can choose the wrong magnetic order, or give one to a crystal that really has none."], "caution": "Some of these results are doubtful; see the notes after them.", "values": {"electron_mass_mₑ": 5.2, "electron_masses_by_direction_mₑ": {"in the ab plane": 3.5, "along c": "over 50"}, "electron_density_of_states_mass_mₑ": 15, "effective_density_of_conduction_states_at_300_K_per_cm3": 1.5e+21, "distance_to_the_next_conduction_band_of_its_spin_eV": 0.0, "hole_mass_mₑ": 0.96, "hole_masses_by_direction_mₑ": {"in the ab plane": 1.0, "along c": 0.84}, "hole_density_of_states_mass_mₑ": 1.4, "effective_density_of_valence_states_at_300_K_per_cm3": 4.1e+19, "distance_to_the_next_valence_band_of_its_spin_eV": 0.17}, "structure": {"cell": {"a": 5.104, "c": 15.663}, "sites": [["K", "4e", 0, 0, 0.3576], ["Np", "2a", 0, 0, 0], ["S", "4c", 0, 0.5, 0], ["S", "4e", 0, 0, 0.1552]], "relaxed_in": "r²SCAN+rVV10", "starting_structure": "a calculated one from the Alexandria database"}, "ground_state": {"method": "r²SCAN+rVV10", "program": "dft", "energy_above_hull_meV_per_atom": 169, "magnetic_order": "antiferromagnetic"}, "notes_on_the_results": {"notes": ["Spin–orbit coupling, which is left out, takes much of r²SCAN+rVV10's gap, so the real masses may be far from these, and even several times lighter.", "Electrons: 3.47 mₑ in the ab plane and 430 along c, with a harmonic mean of 5.18. Their density-of-states mass, with all bands and valleys, is 15.3 mₑ. At the edge's own wavevector, the next band of its spin lies 0.01 eV higher. Among the states within 0.1 eV of the edge, that vertical distance falls to zero.", "HSE06 puts a band edge in another valley, so the masses may differ from these.", "The gap of these bands, 0.38 eV, is well under HSE06's, 0.96, so their edges may be other states than the real ones, or have other shapes.", "The magnetic cell is twice as large as the crystal's primitive cell. That folds the bands, so the next band can be the same one, brought from another wavevector."]}, "run_times": {"this_property": ["r²SCAN+rVV10 single point with band energies, 7 runs (14 atoms, 256 k-points, spin-polarised): from 32 s (bands at 1 k-point) to 2.2 min (bands at 192 k-points) on 16 vCPUs (Intel Xeon), summing to 8.8 min.", "BoltzTraP2, band interpolation and Boltzmann transport (14 atoms, 12 bands, 625 irreducible k-points): 19 s on 4 vCPUs (Intel Xeon).", "Together these used 2.4 vCPU-hours."]}}